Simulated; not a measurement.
{"formula": "Cd(CH4N2S)2(SCN)2·2H2O", "space_group": "P-1", "property": "point defect", "of": {"defect": "N vacancy", "site_is_one_of": [["N", "2i", 0.1527, 0.8458, 0.4002], ["N", "2i", 0.1701, 0.3281, 0.4224], ["N", "2i", 0.3062, 0.1471, 0.0765]]}, "method": {"name": "HSE06 supercell at one k-point, with the atoms held where r²SCAN+rVV10 left them after a search in PBEsol, and corrected for its size", "program": "VASP 6.6.1, with our DFT code for the band gap and the permittivities, and pydefect 0.10.1 for the correction", "known_error": "Seven anion vacancies' levels were 0.5 eV from measured ones on average."}, "notes": ["Charges from +3 to −3 were calculated, in a supercell of 116 atoms whose images lie 10.3 Å apart. There, at one mean-value k-point, away from Γ, VASP relaxed 18 defect structures with PBEsol, and then, with r²SCAN+rVV10, the best at each charge that the defect held. A relaxation stops, often at its first step in the second functional, once it is predicted to gain under 4 meV more in the first or 8 meV in the second, and that gain is counted. One that runs out of steps may have up to 50 meV left. The size correction (after Kumagai and Oba) uses a static permittivity of 4.7 to 6.5 by axis.", "Only the nearest neighbours are listed, so longer bonds may be left out.", "The remaining notes are on the crystal's structure and ground state.", "The gap in r²SCAN+rVV10 is typically 20 to 30% too narrow, by our tests."], "caution": "Some of these results are doubtful; see the notes after them.", "structure": {"cell": {"a": 5.76, "b": 7.15, "c": 8.66, "alpha": 75.14, "beta": 77.95, "gamma": 89.74}, "sites": [["Cd", "1a", 0, 0, 0], ["C", "2i", 0.0767, 0.2039, 0.5646], ["C", "2i", 0.4949, 0.2272, 0.0258], ["O", "2i", 0.3088, 0.5721, 0.6831], ["N", "2i", 0.1527, 0.8458, 0.4002], ["N", "2i", 0.1701, 0.3281, 0.4224], ["N", "2i", 0.3062, 0.1471, 0.0765], ["H", "2i", 0.0651, 0.3797, 0.3423], ["H", "2i", 0.2255, 0.9452, 0.2947], ["H", "2i", 0.2567, 0.7861, 0.4793], ["H", "2i", 0.2858, 0.593, 0.7922], ["H", "2i", 0.3061, 0.4312, 0.6999], ["H", "2i", 0.3475, 0.3639, 0.39], ["S", "2i", 0.2424, 0.6621, 0.0414], ["S", "2i", 0.2591, 0.1133, 0.6981]], "relaxed_in": "r²SCAN+rVV10", "starting_structure": "a measured one from the Crystallography Open Database"}, "values": {"host_band_gap_eV": 4.73, "stable_charges": [1, 0, -1, -2, -3], "transition_levels": [{"charges": "+1/0", "above_valence_band_eV": 2.53, "below_conduction_band_eV": 2.21}, {"charges": "0/-1", "above_valence_band_eV": 2.67, "below_conduction_band_eV": 2.06}, {"charges": "-1/-2", "above_valence_band_eV": 3.48, "below_conduction_band_eV": 1.26}, {"charges": "-2/-3", "above_valence_band_eV": 3.74, "below_conduction_band_eV": 0.99}]}, "ground_state": {"method": "r²SCAN+rVV10", "program": "our DFT code", "energy_above_hull_meV_per_atom": 88, "magnetic_order": "none"}, "notes_on_the_results": {"notes": ["VASP then ran HSE06 on five of the defect's structures and on the perfect cell, with the atoms held. Those are the states that were stable in r²SCAN or might become so, and the hybrid hasn't tested any other charge. The valence-band top is the perfect cell's highest level, moved by r²SCAN's step from its k-point to the true top, and the gap of 4.7 eV is HSE06's by our DFT code.", "As the Fermi level rises through the gap, the defect's charge goes from +1 to 0, then −1, then −2, then −3. (+1/0) lies 2.53 eV above the valence-band top and 2.21 eV below the conduction-band bottom. (0/−1) lies 2.67 eV above the valence-band top and 2.06 eV below the conduction-band bottom. (−1/−2) lies 3.48 eV above the valence-band top and 1.26 eV below the conduction-band bottom. (−2/−3) lies 3.74 eV above the valence-band top and 0.99 eV below the conduction-band bottom.", "Counting from the valence-band top, the study from r²SCAN+rVV10's energies, in the same gap, has (+1/0) at 2.41 eV; (0/−1) at 2.69 eV; (−1/−2) at 3.30 eV; (−2/−3) at 3.68 eV.", "At a charge of +1, one S atom nearby moves 2.5 Å, into the empty site, and then has 1 C at 1.65 Å. At a charge of 0, with one unpaired electron and 59% of the atoms' spin on one C, one S atom nearby moves 2.5 Å, into the empty site, and then has 1 C at 1.72 Å. At a charge of −1, one H atom nearby moves 1.8 Å towards the site, and then has 1 C at 1.10 Å, while 3 other H atoms move 0.9 to 1.2 Å. At a charge of −2, with one unpaired electron and 85% of the atoms' spin on one C, one S and one N, one H atom nearby moves 2.2 Å towards the site, and then has 1 N at 1.02 Å, while one other H atom moves 1.5 Å towards the site. At a charge of −3, one H atom nearby moves 2.2 Å towards the site, and then has 1 N at 1.02 Å.", "At a charge of +1, HSE06 leaves a force of 1.1 eV/Å, net of any in the perfect cell, on an atom, so that state might gain up to some tenths of an eV by relaxing.", "It didn't settle on every site, so a lower one may have been missed.", "The charge 0 is stable by only 0.07 eV, which is within this method's error, so it may not be stable at all. HSE06 often makes so wide a gap too narrow, by a few tenths of an eV or, in the widest, by over 2 eV, so levels may lie further from one edge or both than is given, and one just inside the true gap may be missed.", "The remaining notes are on the crystal's structure and ground state.", "Its volume ends 5% smaller than in the measured structure from which it began. The calculation leaves out thermal and zero-point expansion."]}, "run_times": {"this_property": ["Our DFT code, r²SCAN single point, 2 runs (29 atoms): 7 s (36 k-points) and 13 s (128 k-points) on 16 vCPUs (AMD EPYC).", "Our DFT code, r²SCAN single point with band energies, 4 runs (29 atoms, 36 k-points): from 8 s (bands at 45 k-points) to 11 s (bands at 71 k-points) on 16 vCPUs (AMD EPYC), summing to 38 s.", "Our DFT code, HSE06 single point with band energies (29 atoms, 18 k-points, bands at 5 k-points): 1.9 min on 16 vCPUs (AMD EPYC).", "Our DFT code, r²SCAN single point with band energies (29 atoms, 60 k-points, bands at 4 k-points): 8 s on 16 vCPUs (AMD EPYC).", "Our DFT code, r²SCAN DFPT Γ-point phonons, permittivity and Born charges with their ground state (29 atoms, 36 k-points, further k-points of its own for the field's response): 68 s on 16 vCPUs (AMD EPYC).", "pydefect, finite-size charge corrections, 28 runs: 2 to 4 s each on 4 vCPUs, summing to 78 s.", "Its runs, timed or not, include those on the perfect crystal, and the semilocal search for the defect's structures."]}}